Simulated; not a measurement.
{"defect": "a vacancy of O", "passivant": "2 F", "place": "0.7 Å into the orthorhombic Hf₀.₅Zr₀.₅O₂ from interface 1, orthorhombic Hf₀.₅Zr₀.₅O₂(100) under amorphous SiO₂", "stack": "orthorhombic Hf₀.₅Zr₀.₅O₂(100) on amorphous SiO₂", "series": ["the passivants of one O vacancy (at O137, a vacancy of O) in a stack of orthorhombic Hf₀.₅Zr₀.₅O₂(100) on amorphous SiO₂, by the passivant", "2 F, at the vacancy that O137 leaves in a stack of orthorhombic HfO₂(100) on amorphous SiO₂, and in stacks of the same bonding, by the share of Zr among Hf and Zr"], "model": "The clean cell has 261 atoms and is 11.3 × 11.3 Å in the plane. It repeats 13 Å of orthorhombic Hf₀.₅Zr₀.₅O₂ and 13 Å of amorphous SiO₂, with no vacuum. The periodic stack has 13 Å of orthorhombic Hf₀.₅Zr₀.₅O₂(100), at its own lattice, and 13 Å of amorphous SiO₂, with two abrupt interfaces and no hydrogen. The crystal's longest axis is normal to the interfaces, so it is polarised along them, and not across them. The glass was melted and quenched between the crystal's faces, with springs to keep the crystal whole, on the learned potential NEP89, and then annealed on the learned potential PET-MAD, while a restraint kept the layers from polarising along the normal. This one was chosen from 8 that r²SCAN relaxed, by their energies, gaps, built-in fields and odd coordinations. It was made with Hf, of which Zr then replaced half, in an ordered pattern. r²SCAN aged it by keeping whichever of 252 local disturbances lowered it, and relaxed its atoms and its period. It is one model of many possible local structures.", "method": "Plane-wave PAW DFT in our DFT code, with waves that fade out about a cutoff of 510 eV and end at 561, the one k-point (¼, ¼, ¼) and 0.01 eV of Gaussian smearing. The meta-GGA r²SCAN and the screened hybrid HSE06 each relaxed all the atoms, at a fixed lattice. The learned potential PET-MAD, which knows no charge, relaxed 34 starts of the bare defect and 54 with the passivant, and proposed their forms. Rough neutral single points, and then the relaxed states' orbitals, suggested which charges could be stable with the Fermi level between about -0.6 and 6.9 eV on HSE06's scale below. No charge past ±4 was tried, nor past ±2 in a cell that differs from the clean one only by an O atom or an added H. r²SCAN relaxed the likeliest forms, and any that were built by rule, with the charge +2, +1 or 0 when bare and +2, +1, 0, −1 or −2 with the passivant. In each charge that the bare defect or the passivated one held, it also relaxed any new form among the lowest two that another learned potential found from those forms and 32 or more distortions. For the bare and the passivated defect that search had two rounds, whose starts and forms are counted together, repeats included. The second had more and other distortions, and handed up to twice as many forms to r²SCAN. HSE06 relaxed the lowest of them, and further starts. Each charge's lowest state was then solved again with a free spin and a search for lower electronic states. A charge counts only if it stays at the defect, and its periodic images are removed by this study's own solution of Komsa and Pasquarello's model for layered dielectrics. The single points are only of the charges that HSE06 holds. So small a cell can't show a shallow level. A layer's band edges are calculated apart, in the same functional on a k-mesh, and lined up by the potential at its inner atoms. They are the bulk material's, and lack a thin layer's confinement, though a monolayer's are those of the lone sheet. A crystal's have r²SCAN's shift from spin–orbit coupling, which nothing else has, and a glass's lie in the tails of its bands. No energy has vibrations or temperature.", "known_errors": "Against 10 measured activation energies of H₂'s reaction with dangling bonds and of the H's loss, with zero-point terms, HSE06 was 0.35 eV off on average (16% of their size). That missed our marks, but beat predicting no change between like cases. The others' mean misses were: HISS 0.36 eV (17%), r²SCAN 0.39 eV (18%). At the Si and Ge of a channel, its barriers counted from H₂ in the gas were on average 0.33 eV too low (21%), and its energies to free an H atom 0.48 eV too high (18%). Some of the measured barriers count from H₂ dissolved in the oxide, which could move that first error by 0.1 eV (6%) either way. Those are all in Si, SiGe, SiC or SiO₂, and no other material's, passivant's or step's energy was checked. r²SCAN's anharmonic X–H stretches were on average 2.6% from 12 measured ones, some of them on free surfaces. That failed our check, as it did no better between like cases than predicting no change. Against 10 measured levels of dangling bonds at Si and SiC under SiO₂, HSE06 was 0.58 eV off on average (28% of the gap). That failed our check, as it did no better between like cases than predicting no change. On Si its +1/0 levels were on average 0.31 eV too low (28%), and its 0/−1 levels 0.13 eV too high (12%). On SiC those of a C adatom over a second-layer C, which may not be the measured centre, were 2.01 eV too high (62%). Against 46 measured levels of main-group defects in bulk crystals, placed in the middle of such stacks' channels, HSE06 gave a value for 43, and was 0.13 eV off on average (7% of the gap). That missed our marks, but beat predicting no change between like cases. Against 24 measured levels of transition metals placed likewise, HSE06 was 0.18 eV off on average (13% of the gap). That passed our check. Against 9 measured levels in insulators, which are less surely assigned, HSE06 gave a value for 7, and was 0.54 eV off on average (8% of the insulator's calculated gap), mostly too low. That missed our marks, but beat predicting no change between like cases. Against 36 measured valence offsets at insulators, HSE06 was 0.73 eV off on average (36% of their size), mostly too low. That missed our marks, but beat predicting no change between like cases. HSE06's isotropic hyperfine couplings were a median of 22% from 9 measured ones. That missed our marks, but beat predicting no change between like cases. A 4×4 k-mesh moved r²SCAN's formation energies of seven defects by up to 0.03 eV (about 1%) in a stack on Si that is 12 Å wide, and a Si vacancy's by 0.18 eV (about 5%) in one of 11 Å. The search for forms had one round unless the method says two, and it can miss a lower one, above all in a glass. After one round, a harder search put some charge over 0.1 eV lower in r²SCAN in 18 of 70 random defects, by 0.55 eV on average (19% of those formation energies) and up to 1.3. After two, a third round did so in 8 of 50 others, by 0.47 eV on average (23% of those formation energies) and up to 1.0. A state with fewer than two unpaired electrons had our DFT code's light search for lower electronic states, and its standard one lowered none of 180 such states. In 139 defects, VASP's r²SCAN levels on the same structures differed by 0.02 eV on average (0.8% of the first layer's HSE06 gap). In 73 cases drawn at random, a wider search from another seed found a passivated form over 0.1 eV lower in r²SCAN for 21, by up to 3.44 eV (74% of its binding energy). In 69 cases, VASP's r²SCAN binding energy on the same structures differed by 0.03 eV on average (0.5%).", "notes": ["The lone interstitial: In HSE06's charge −1 it brings the new bonds Zr22–O81, Zr32–F262, Hf38–F262, Hf39–O94 and Hf47–F262. Charge +1 is lower in part of the gap, with holes in a new bond between two of the stack's anions beside the F.", "With the passivant: Other charges were tried only in r²SCAN, which gave none that HSE06 took up. This cell can't show a shallow level."], "conventions": "Edges, levels and orbitals count from each functional's own valence edge of orthorhombic Hf₀.₅Zr₀.₅O₂, where that layer comes nearest to the bare defect, though a lone interstitial inside that layer counts from the edge at its own place. A built-in field makes that edge vary with depth, which moves any energy that changes the charge. A binding energy is what it takes to remove the passivant, and a reaction energy is negative where passivation gives energy off. An energy at an edge or at mid-gap has the Fermi level there in orthorhombic Hf₀.₅Zr₀.₅O₂, and each defect in its lowest held charge. Atoms keep their numbers in the clean stack, added ones follow those, and z runs across the layers. Each near atom is at its periodic image nearest the defect, so a bond may cross the cell's edge. An IAO charge is an atom's charge in our DFT code's intrinsic atomic orbitals.", "band_edges_eV": {"HSE06": {"orthorhombic Hf₀.₅Zr₀.₅O₂": {"valence": 0.0, "conduction": 5.57}, "amorphous SiO₂": {"valence": -0.57, "conduction": 6.9}}, "HISS": {"orthorhombic Hf₀.₅Zr₀.₅O₂": {"valence": 0.0, "conduction": 6.44}, "amorphous SiO₂": {"valence": -0.62, "conduction": 7.92}}, "TASK": {"orthorhombic Hf₀.₅Zr₀.₅O₂": {"valence": 0.0, "conduction": 5.2}, "amorphous SiO₂": {"valence": -0.57, "conduction": 7.93}}, "r²SCAN": {"orthorhombic Hf₀.₅Zr₀.₅O₂": {"valence": 0.0, "conduction": 4.45}, "amorphous SiO₂": {"valence": -0.48, "conduction": 5.88}}, "G₀W₀ from HSE06, in the bulk crystal, on HSE06's scale, with no like correction to the defect's levels": {"known_error": "G₀W₀'s edges aren't shown to be better than the hybrids'. It has no vertex terms or vibrations, its gap of Si is 1.41 eV, or 26% over the 1.12 measured at room temperature, and a start from r²SCAN made seven crystals' gaps 6 to 15% narrower.", "orthorhombic Hf₀.₅Zr₀.₅O₂": {"valence": -0.77, "conduction": 5.62}}}, "binding_energy_eV": {"against 2 free F atoms": {"with both in charge 0": {"HSE06": 11.43, "HISS": 11.83, "r²SCAN": 12.02}, "at the valence edge": {"HSE06": 2.12, "HISS": 1.19, "r²SCAN": 4.33}, "at mid-gap": {"HSE06": 7.69, "HISS": 7.64, "r²SCAN": 8.78}, "at the conduction edge": {"HSE06": 11.43, "HISS": 11.83, "r²SCAN": 12.02}}, "against 2 separate atoms of interstitial F, as found at one place 3.5 Å into the orthorhombic Hf₀.₅Zr₀.₅O₂": {"at the valence edge, with that as the fluoride ion": {"HSE06": 3.09, "r²SCAN": 3.0}, "at mid-gap, with that as the fluoride ion": {"HSE06": 3.09, "r²SCAN": 3.0}, "at the conduction edge, with that as the fluoride ion": {"HSE06": 1.27, "r²SCAN": 1.79}, "at the valence edge, with that in its lowest charge, which in HSE06 is +1": {"HSE06": -4.29, "r²SCAN": -1.07}}}, "reaction_energy_at_mid-gap_eV": {"exchanging atoms with F₂ molecules": {"HSE06": -6.14, "HISS": -6.34, "r²SCAN": -7.07}, "from 2 HF, giving off H₂": {"HSE06": -0.33, "HISS": -0.26, "r²SCAN": -1.44}}, "effect on the gap of orthorhombic Hf₀.₅Zr₀.₅O₂": {"bare, it has a deep level in the gap; with the passivant, it is neutral across the gap": ["HSE06", "HISS", "r²SCAN"]}, "lowest_held_charges_as_the_Fermi_level_rises_through_that_gap": {"bare": {"HSE06": ["+2", "+1", "0"], "HISS": ["+2", "+1", "0"], "TASK": ["+2", "+1", "0"], "r²SCAN": ["+2", "+1", "0"]}, "passivated": {"HSE06": ["0"], "HISS": ["0"], "r²SCAN": ["0"]}}, "charge_transition_levels_eV": {"bare": {"+2/+1": {"HSE06": 4.43, "HISS": 5.05, "TASK": 3.89, "r²SCAN": 3.58}, "+1/0": {"HSE06": 4.88, "HISS": 5.59, "TASK": 4.46, "r²SCAN": 4.11}}, "passivated": "No deep level was found."}, "agreement_of_the_functionals": {"spread_of_the_binding_energy_at_mid-gap": "1.14 eV, or 15% of HSE06's binding energy", "all_give_the_reaction_with_the_elements_one_sign": true, "all_give_one_effect_on_the_gap": true}, "bare_at_mid-gap_in_HSE06": [{"charge": "+2", "net_spin_moment_mu_B": 0, "atoms": [{"atom": "Zr45", "bonds_angstrom": {"O100": 2.037, "O117": 2.05, "O101": 2.075, "O127": 2.091, "O134": 2.133, "O225": 2.175}, "iao_charge": 1.62, "iao_charge_in_the_clean_stack": 1.57}, {"atom": "Hf49", "bonds_angstrom": {"O229": 1.975, "O132": 2.061, "O126": 2.062, "O115": 2.108, "O106": 2.314, "O250": 2.392, "O205": 2.593}, "iao_charge": 1.62, "iao_charge_in_the_clean_stack": 1.63}], "distances_across_the_defect_angstrom": {"Zr45–Hf49": 3.9}, "new_bonds_angstrom": {"Hf49–O106": 2.31, "Hf49–O250": 2.39}, "largest_move_of_a_host_atom_angstrom": {"within 5 Å": 0.93, "beyond": 0.3}, "localised_orbitals": [{"eV": 5.26, "spin": "both", "filling": 0.0, "share_on_the_near_atoms": 0.4, "largest_shares": {"Zr45": 0.26, "Zr44": 0.09, "Zr34": 0.05, "Zr33": 0.05}}, {"eV": 5.28, "spin": "both", "filling": 0.0, "share_on_the_near_atoms": 0.62, "largest_shares": {"Zr45": 0.41}}], "included_correction_for_periodic_images_eV": 0.14}], "passivated_in_HSE06": [{"charge": "0", "net_spin_moment_mu_B": 0, "atoms": [{"atom": "F262", "bonds_angstrom": {"Zr45": 2.039, "Hf49": 2.261}, "bond_angles_degrees": [108.1], "iao_charge": -0.49}, {"atom": "F263", "bonds_angstrom": {"Zr45": 2.147, "Hf49": 2.158}, "bond_angles_degrees": [108.0], "iao_charge": -0.5}, {"atom": "Zr45", "bonds_angstrom": {"F262": 2.039, "O100": 2.043, "O127": 2.076, "O134": 2.084, "O101": 2.12, "F263": 2.147, "O117": 2.159}, "iao_charge": 1.63, "iao_charge_in_the_clean_stack": 1.57}, {"atom": "Hf49", "bonds_angstrom": {"O229": 1.985, "O132": 2.077, "O126": 2.092, "F263": 2.158, "O115": 2.245, "F262": 2.261, "O205": 2.456}, "iao_charge": 1.7, "iao_charge_in_the_clean_stack": 1.63}, {"atom": "O225", "bonds_angstrom": {"Si177": 1.584, "Hf46": 1.998}, "bond_angles_degrees": [124.7], "iao_charge": -0.85, "iao_charge_in_the_clean_stack": -0.86}, {"atom": "Hf46", "bonds_angstrom": {"O243": 1.948, "O225": 1.998, "O117": 2.038, "O121": 2.057, "O233": 2.147, "O103": 2.784}, "iao_charge": 1.58, "iao_charge_in_the_clean_stack": 1.56}, {"atom": "O98", "bonds_angstrom": {"Zr31": 2.027, "Hf37": 2.062, "Zr42": 2.325}, "bond_angles_degrees": [103.4, 126.1, 130.4], "iao_charge": -0.78, "iao_charge_in_the_clean_stack": -0.81}], "distances_across_the_defect_angstrom": {"Zr45–Hf49": 3.48}, "new_bonds_angstrom": {"Zr45–F262": 2.04, "Zr45–F263": 2.15, "Hf49–F262": 2.26, "Hf49–F263": 2.16}, "broken_bonds_angstrom": {"Zr45–O225": 3.56, "Hf46–O98": 2.86}, "largest_move_of_a_host_atom_angstrom": {"within 5 Å": 1.18, "beyond": 0.24}, "included_correction_for_periodic_images_eV": 0.0, "near_atoms_angstrom": {"F263": [0.32, -0.82, -0.07], "F262": [-0.55, 1.33, 0.05], "Zr45": [-1.54, -0.16, -0.93], "Hf49": [1.66, 0.87, -0.01], "O229": [1.14, 1.04, 1.89], "O100": [-0.31, 0.11, -2.53], "O244": [-1.34, 0.17, 2.42], "O115": [2.29, -0.47, -1.7], "O126": [1.06, 2.3, -1.41], "O127": [-1.59, -2.21, -1.27], "O134": [-3.04, -0.08, 0.52], "O205": [3.01, -0.97, 0.91], "O135": [-0.79, -2.86, 1.47], "O196": [1.44, -2.94, 0.58], "O117": [-2.27, 1.67, -1.8], "Si159": [0.67, -2.62, 2.06], "Si177": [-2.71, 0.86, 1.87], "Hf50": [-0.32, -3.49, -0.42], "O225": [-2.48, 2.35, 1.41], "O132": [3.43, 1.72, 0.68], "O101": [-3.26, -0.58, -2.08], "Hf46": [-2.85, 3.05, -0.42], "O233": [-1.14, 4.16, 0.25], "O103": [-0.86, 3.84, -2.21], "O243": [-4.57, 2.32, 0.12], "Zr31": [-3.72, 1.06, -3.38], "Zr42": [5.05, 2.27, -0.71], "O98": [-4.77, 2.53, -2.47], "O121": [-3.71, 4.8, -1.09], "Hf37": [-4.93, 4.54, -2.94]}}], "higher_forms_with_the_passivant": {"charge 0": {"r²SCAN": [{"eV_higher": 0.21, "net_spin_moment_mu_B": 0, "new_bonds_angstrom": {"Zr44–F262": 2.12, "Zr45–F263": 2.07, "Hf48–O250": 2.18, "Hf49–F262": 2.21, "Hf49–F263": 2.11}}, {"eV_higher": 0.25, "net_spin_moment_mu_B": 0, "new_bonds_angstrom": {"Zr44–F262": 2.36, "Zr45–F263": 2.06, "Hf48–O250": 2.1, "Hf49–F263": 2.16, "Si175–F262": 1.79}}, {"eV_higher": 0.47, "net_spin_moment_mu_B": 0, "new_bonds_angstrom": {"Zr34–O127": 2.31, "Zr45–F262": 2.28, "Zr45–F263": 2.04, "Hf49–O250": 2.33, "Hf49–F263": 2.11, "Hf50–O92": 2.54, "Hf50–F262": 2.1, "O135–Si169": 1.74}, "broken_bonds_angstrom": {"Zr34–O115": 2.96, "Hf46–O98": 3.07, "Hf49–O205": 3.15, "Hf50–O135": 3.01, "Hf50–O242": 3.01}}]}}, "charges_tried_and_not_held_with_the_passivant": {"r²SCAN": {"+2": "a hole lay in the stack's own filled states, wholly or in part", "+1": "the charge or a change of bonds went elsewhere in the stack", "−1": "an electron lay in the stack's own empty states, wholly or in part", "−2": "an electron lay in the stack's own empty states, wholly or in part"}}, "run_times": ["r²SCAN relaxation in our DFT code, 63 runs (260 to 262 atoms): 121 to 1,871 s each on 16 vCPUs (AMD EPYC, AMD EPYC 9755, AMD EPYC 9R45, Intel Xeon, Intel Xeon 6975P-C, Intel Xeon Platinum 8488C).", "search of the defect's forms with the learned potential PET-MAD, 6 runs (260 to 262 atoms): 165 to 586 s each on 16 vCPUs (AMD EPYC, Intel Xeon).", "r²SCAN single point with a search for lower states in our DFT code, 11 runs (260 to 262 atoms): 239 to 902 s each on 16 vCPUs (AMD EPYC, AMD EPYC 9R45, Intel Xeon, Intel Xeon 6975P-C).", "r²SCAN rough single points on the proposed forms in our DFT code, 13 runs (260 to 262 atoms): 70 to 1,906 s each on 16 vCPUs (AMD EPYC, AMD EPYC 9755, AMD EPYC 9R45, Intel Xeon).", "relaxations with a learned potential, and not DFT, 14 runs (260 to 262 atoms): 5 to 24 s each on one shared H100.", "HSE06 relaxation in our DFT code, 4 runs (260 to 262 atoms): 552 to 1,174 s each on 16 vCPUs (AMD EPYC, AMD EPYC 9R45, Intel Xeon).", "HSE06 single point with a search for lower states in our DFT code (261 atoms): 51 s on one H200.", "HSE06 relaxation in our DFT code (260 atoms): 2,498 s on 32 vCPUs (Intel Xeon).", "HSE06 single point with a search for lower states in our DFT code, 7 runs (260 to 262 atoms): 995 to 3,568 s each on 32 vCPUs (AMD EPYC, Intel Xeon).", "HISS single point with a search for lower states in our DFT code, 4 runs (260 to 262 atoms): 1,537 to 4,900 s each on 32 vCPUs (Intel Xeon).", "HISS single point with a search for lower states in our DFT code (261 atoms): 76 s on one H100.", "TASK single point with a search for lower states in our DFT code, 4 runs (260 to 261 atoms): 261 to 1,746 s each on 16 vCPUs (AMD EPYC, AMD EPYC 9755, Intel Xeon).", "r²SCAN single point with a search for lower states in our DFT code (262 atoms): 20 s on one H100.", "HSE06 relaxation in our DFT code, 6 runs (262 atoms): 22 to 46 s each on one H100."]}